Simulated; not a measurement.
{"film": "amorphous In–Ga–Zn oxide (In:Ga:Zn = 1:4:1)", "defect": "one H in an oxygen vacancy", "method": "Plane-wave PAW DFT in VASP 6.6.1, with the potentials In_d, Ga_d_GW, Zn, O and H, at 450 eV, in a periodic amorphous cell of about 72 metal atoms, made self-consistent at the one k-point (¼, ¼, ¼). Each run begins with a rough one in PBEsol, which in a charged cell gives a BRMIX warning, as it starts from neutral atoms. Every run is a single point at a structure that r²SCAN relaxed in our DFT code, in a cell that a learned potential had quenched. A defect's structure is a minimum from a search about one site. It needn't be the lowest there, nor its charge the stable one. The cell has one defect for about 100 O, and a uniform background cancels any charge. Its O are matched to the perfect film's by the least movement, which also names any vacant site, and a distance from the defect is from the nearest of that site and its H. r²SCAN and LAK are meta-GGAs, and HSE06 is a screened hybrid. A shift is a core electron's binding energy, as XPS sees it, less its element's mean in the perfect cell. An initial-state shift has no hole, and is that of the depth of r²SCAN's 1s level, for the metals too. A shift with the hole comes from the cost in total energy of taking an electron from one atom's O 1s, In 3d, Ga 2p or Zn 2p shell and out of the cell, while the valence electrons relax, without spin, and the atoms and the other core electrons are held. That cost less the 1s level's depth is set against its mean over eight O, or two atoms of that metal, drawn at random from the perfect cell, and the difference is added to the initial-state shift. A defect's cell is aligned with the perfect one on the levels of the half of the atoms that lie furthest from the defect. The atoms described are any hydroxyl's O, the nearest metal to any H on metal and, where electrons are trapped, the nearby metal or pair of metals whose spheres gain most s electrons in r²SCAN. Beside an H, those must also match the metals that hold the electrons in our DFT code. If that leaves no O or no metal, the most changed one is added, which is that within 4 Å whose 1s level the defect moves most, up or down. In, Ga and Zn count as bonded to O within 2.65, 2.35 and 2.5 Å, and to H within 2.45, 2.2 and 2.25, and H to O within 1.3.", "film's_making": "The film is modelled by 8 cubic, periodic and stoichiometric cells of 174 atoms, with no surface and no hydrogen of their own. A learned potential cooled each from a melt, at 10 K/ps from 1,900 to 700 K, at no pressure. r²SCAN relaxed the cells to zero pressure, though a cube keeps a shear stress of about 1 GPa, and aged them: it put a vacancy (neutral, and +2) or a proton at each O, or a hydride beside each metal atom, relaxed, undid that and relaxed again, and kept any form that was over 0.04 eV lower with no O–O or metal–metal bond. A wider search can still find lower ones. A sputtered or ALD film isn't made so, and its structure may differ.", "known_errors": "An initial-state shift can have the wrong sign beside a defect: in our first 450 or so defects, r²SCAN's hole added 0.4 to 1.0 eV at a hydroxyl, and took 0.3 to 1.0 eV from a metal with trapped electrons, 0.2 ± 0.1 from a hydride's metal and 0.1 ± 0.2 from an O beside a vacancy. Beside a charged defect that was alone, with no free carriers, the shifts would be roughly 0.2 eV higher for each positive charge and lower for each negative one, which can be 100% of them, and that isn't added. The few drawn atoms leave the zero of the shifts with a hole unsure by about 0.04 eV, or 8% of a shift of 0.5 eV. In five defects' cells, a cutoff of 600 eV or four k-points moved r²SCAN's shifts by at most 0.01 eV, or 2% of their mean size. Between gases, such shifts were within about 5% of those of PySCF with all electrons, though each metal had only two or three gases. No larger cell was tried, and no second code has repeated a film.", "lab_check": "Against hydroxyls' measured O 1s shifts in eight crystalline hydroxides and oxyhydroxides, r²SCAN's were 14% (0.16 eV) off on average, mostly too small, which passes our bar of 25%. LAK's and HSE06's were 12% off. In amorphous InGaZnO₄, ZnGa₂O₄ and ZnAl₂O₄, seven separations of O 1s from a metal's line, less the same in that metal's own oxide, were 92% (0.23 eV) off in r²SCAN, which misses that bar, though the sources themselves scatter by 0.1 to 0.3 eV. The shifts of metal–metal bonds in GaSe and InSe had the right sign and were 33% too small, but are too few for a test. No shift at a vacancy or a hydride was checked.", "series": "XPS shifts: single H atoms in oxygen vacancies in amorphous In–Ga–Zn oxide (In:Ga:Zn = 1:4:1)", "cell": {"name": "cell 7, site 170", "atoms_with_no_defect": "In12 Ga48 Zn12 O102", "side_Å": 12.89, "film's_density_g/cm³": 5.53}, "charge": "+1", "hydrogen_is": "H on metal", "metals_about_the_vacant_site_in_the_perfect_film": "Ga2Zn", "atoms_within_4_Å_of_the_defect_or_described_below,_by_their_numbers_in_this_cell,_xyz_in_Å": "the vacant site: -0.15 -0.36 -0.02; H 173: 0.00 0.00 0.00; Ga 27: 1.46 0.12 -0.88; Ga 22: -1.48 0.95 0.37; Zn 67: -0.39 -2.42 0.90; O 158: 1.01 -1.48 1.94; O 155: -1.58 2.03 -1.09; O 148: 0.92 0.56 -2.59; O 149: -1.77 -2.59 -0.53; O 87: 2.35 1.70 -0.62; O 79: -3.07 0.19 -0.12; O 116: -1.53 1.53 2.05; O 115: 2.75 -1.20 -0.63; O 130: 0.28 -2.34 -2.75; Zn 68: -1.04 1.41 -2.97; O 103: 0.86 -3.68 0.02; Zn 66: -3.58 -1.59 -0.25; In 7: 2.60 -2.55 1.06; O 74: 0.03 3.68 0.29; Zn 60: -0.24 3.05 2.10; Ga 49: -1.37 -3.02 -2.36; O 169: 1.04 2.09 3.10; O 160: -1.23 -0.86 3.70; Ga 45: 0.61 -1.21 3.73; O 108: -1.47 -3.36 2.16", "atoms": [{"line": "O 1s of atom 158", "is": "the most changed O within 4 Å", "neighbours_(and_how_many_O_each_metal_has)": "Ga at 1.85 Å (4 O), Zn at 1.98 Å (4 O), In at 2.11 Å (6 O)", "from_the_defect_Å": 2.54, "in_the_perfect_film": "Ga at 1.80 Å (4 O), In at 2.07 Å (6 O), Zn at 2.09 Å (5 O)", "moved_from_there_Å": 0.26, "initial-state_shift_in_r²SCAN_eV": -0.15, "of_which_the_change_from_the_perfect_film_eV": 0.61, "shift_with_the_hole_eV": {"r²SCAN": -0.31, "LAK": -0.3, "HSE06": -0.32}}, {"line": "Ga 2p of atom 27", "is": "the nearest metal to an H on metal", "neighbours": "O at 1.83, 1.85 and 1.86 Å; H at 1.71 Å; nearest metal In at 3.04 Å", "from_the_defect_Å": 1.71, "in_the_perfect_film": "O at 1.82, 1.85, 1.88 and 1.88 Å; nearest metal In at 3.06 Å", "moved_from_there_Å": 0.09, "initial-state_shift_in_r²SCAN_eV": 0.81, "of_which_the_change_from_the_perfect_film_eV": 0.69, "shift_with_the_hole_eV": {"r²SCAN": 0.56, "LAK": 0.55, "HSE06": 0.62}}], "other_atoms_within_4_Å": {"columns": "the atom (and its neighbours), its distance from the defect in Å, its initial-state shift in r²SCAN, and the change in that from the perfect film, in eV", "rows": ["Ga 22 (3 O and 1 H, was 4 O) 1.80 0.60 0.81", "Zn 67 (4 O, was 5 O) 2.26 0.13 0.67", "O 155 (Ga3Zn) 2.80 0.06 0.19", "O 148 (In2GaZn) 2.81 0.40 0.15", "O 149 (Ga2Zn2) 2.81 0.45 0.38", "O 87 (InGa2) 2.96 0.24 0.14", "O 79 (Ga2Zn) 2.98 0.35 0.34", "O 116 (Ga2Zn) 2.98 0.16 0.08", "O 115 (In2Ga2) 3.06 0.85 0.21", "O 130 (In2Ga) 3.40 0.35 0.12", "Zn 68 (5 O) 3.44 0.17 -0.02", "O 103 (In2GaZn) 3.46 -0.37 0.13", "Zn 66 (4 O) 3.65 0.34 0.11", "In 7 (6 O) 3.68 -0.13 0.19", "O 74 (Ga2Zn) 3.70 -0.15 0.01", "Zn 60 (4 O) 3.71 -0.31 -0.03", "Ga 49 (4 O) 3.74 0.42 0.10", "O 169 (InGaZn) 3.88 -0.85 -0.07", "O 160 (Ga2Zn) 3.91 -0.45 -0.29", "Ga 45 (4 O) 3.92 -0.18 0.10", "O 108 (GaZn2) 3.94 -0.57 0.09"]}, "initial-state_shifts_in_r²SCAN_of_the_cell's_101_O": {"mean_change_from_the_perfect_film_of_the_14_within_4_Å_eV": 0.15, "greatest_eV": {"here": 1.26, "at_the_same_sites_in_the_perfect_film": 1.22}, "number_over_+0.8_eV": {"here": 3, "at_the_same_sites_in_the_perfect_film": 3}}, "rough_addition_to_the_shifts_beside_the_defect_if_it_were_alone,_with_no_background_or_free_carriers,_as_a_point_charge_in_the_film's_calculated_static_permittivity_eV": 0.22, "mean_seconds_for_one_hole_on_16_vCPUs,_with_the_last_two_starting_from_r²SCAN's_orbitals": {"the start in PBEsol": 402, "r²SCAN": 638, "LAK": 633, "HSE06": 3862}, "run_times": ["r²SCAN ground state, with core levels and field gradients, in VASP, 2 runs (174 atoms): 709 to 881 s each on 16 vCPUs (AMD EPYC, Intel Xeon).", "single points with a core hole in r²SCAN, then LAK, then HSE06, in VASP, 2 runs (174 atoms): 4,613 to 6,460 s each on 16 vCPUs (AMD EPYC).", "LAK ground state, with core levels and field gradients, in VASP (174 atoms): 629 s on 16 vCPUs (Intel Xeon).", "HSE06 ground state, with core levels and field gradients, in VASP (174 atoms): 3,179 s on 16 vCPUs (Intel Xeon)."]}